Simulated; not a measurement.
{"formula": "Sr2InSn6", "space_group": "Immm", "property": "Bader charges", "method": {"name": "r²SCAN, with Bader's analysis of the density", "program": "our DFT code", "known_error": "In our tests on over 100 crystals, our DFT code's and VASP's mean charges of an element differed by 0.01 e in the median, and by about 0.3 e at most, in perchlorates, where our DFT code's match a calculation with all the electrons."}, "notes": ["Sites are numbered by element in the order of the structure's list, and are given only where an element's atoms differ by 0.05 e or more.", "A Bader charge is not an oxidation state: in a salt it's usually smaller, and in an alloy it also counts how the atoms share the space.", "Our own script averages the atoms' charges, and gives any maximum of the density on a bond between two like atoms of a non-metal or metalloid to those atoms.", "Electrons between the atoms, as in an electride, count as an atom's unless the density has a maximum there.", "The values leave out spin–orbit coupling.", "The remaining notes are on the crystal's structure and ground state.", "r²SCAN puts grey tin, the reference for Sn, about 0.1 eV per atom too far below white tin, the metal (against the real difference in Mehl et al., arXiv:2010.07168). So a metal's formation energy can be about 0.1 eV too high for each Sn atom, as our fit to measured intermetallics also finds, with a wide scatter. That changes its energy above the hull only where elemental Sn is a competing phase."], "structure": {"cell": {"a": 4.647, "b": 7.282, "c": 16.74}, "sites": [["Sr", "4i", 0, 0, 0.3837], ["In", "2b", 0, 0.5, 0.5], ["Sn", "4g", 0, 0.2609, 0], ["Sn", "8l", 0, 0.1996, 0.1968]], "relaxed_in": "r²SCAN", "starting_structure": "a calculated one from the Alexandria database"}, "values": {"mean_charges_e": {"Sr": 1.33, "In": 0.11, "Sn": -0.46}, "charges_of_unlike_sites_e": {"Sn1": -0.54, "Sn2": -0.43}, "mean_basin_volumes_Å3": {"Sr": 20.4, "In": 31.4, "Sn": 35.2}}, "ground_state": {"method": "r²SCAN", "program": "our DFT code", "energy_above_hull_meV_per_atom": 100, "magnetic_order": "none"}, "run_times": {"this_property": ["Our DFT code, r²SCAN single point with Bader charges (9 atoms, 384 k-points): 46 s on 4 vCPUs (Intel Xeon)."]}}